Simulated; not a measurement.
{"formula": "MgMo2O7", "space_group": "P2_1/c", "property": "quasiparticle band gap", "method": {"name": "G₀W₀ from r²SCAN, without phonons or spin–orbit coupling, but for the values that name the coupling", "program": "dft", "known_error": "In our tests on 47 oxides of early transition metals, G₀W₀ from r²SCAN was nearly always too wide: by 0.3 eV on average against ten band gaps, and by 1.2 against 37 edges of absorption. With Ti, V or Cr that is probably partly because our basis is incomplete."}, "notes": ["For the gap with spin–orbit coupling, each band edge is moved as the coupling moves it in r²SCAN.", "Excitons absorb light below this gap: by some tens of meV in a covalent semiconductor, by up to several tenths of an eV in an oxide, and by 1 to 4 eV where molecular ions or separate groups, such as NO₂⁻ or VO₄³⁻, hold them.", "The DFT code gives the quasiparticle levels, and our own scripts extrapolate them in plane waves and k-points and interpolate them onto a denser mesh of k-points.", "Coordinates of k are in the reciprocal axes of the conventional cell."], "values": {"band_gap_eV": 6.38, "gap_type": "direct, or nearly so", "valence_top_at": "near k = (0.5, 0.26, −0.01)", "conduction_bottom_at": "near k = (0.5, 0.26, −0.01)", "least_direct_gap_eV": 6.38, "numerical_error_eV": 0.06, "quasiparticle_weight_at_valence_top": 0.75, "quasiparticle_weight_at_conduction_bottom": 0.8, "gap_between_the_same_states_in_r²SCAN_eV": 4.06, "gap_between_the_same_states_with_bare_exchange_eV": 14.1, "band_gap_with_spin_orbit_eV": 6.38, "least_direct_gap_with_spin_orbit_eV": 6.38}, "structure": {"cell": {"a": 8.139, "b": 5.708, "c": 15.038, "beta": 114.98}, "sites": [["Mg", "4e", 0.0145, 0.1271, 0.41], ["Mo", "4e", 0.2469, 0.626, 0.3633], ["Mo", "4e", 0.2914, 0.1341, 0.1276], ["O", "4e", 0.1102, 0.6133, 0.2388], ["O", "4e", 0.1392, 0.1341, 0.5651], ["O", "4e", 0.1767, 0.6301, 0.5966], ["O", "4e", 0.1945, 0.1088, 0.9216], ["O", "4e", 0.1975, 0.6194, 0.909], ["O", "4e", 0.3533, 0.1754, 0.2495], ["O", "4e", 0.4929, 0.6273, 0.3907]], "relaxed_in": "r²SCAN", "starting_structure": "a measured one from the Crystallography Open Database"}, "ground_state": {"method": "r²SCAN", "program": "dft", "energy_above_hull_meV_per_atom": 6, "band_gap_eV": 4.05, "magnetic_order": "none"}, "notes_on_the_results": {"notes": ["Other k-points, in another valley or along a flat band, lie so near an edge in energy that whether the gap is direct is too close to tell. Taken at face value, the valence band is about as high at the zone-boundary point k = (0.5, 0, 0) as at a point near k = (0.5, 0.26, −0.01), and the conduction band is 0.04 eV higher at the zone-boundary point k = (0.5, 0.5, 0) than at a point near k = (0.5, 0.26, −0.01).", "On 12 k-points, with the screening and the empty bands cut off at 100 eV, G₀W₀'s gap is an unconverged 6.30 eV. Extrapolating the mesh, from 6 and 12 points, changes that by +0.01 eV. Extrapolating the basis, by runs with harder PAW files and cutoffs of up to 260 eV on a coarser mesh, and by a remainder that is fitted to higher cutoffs in small cells, changes it by +0.07 eV. An edge lies between the mesh's points, where the correction is interpolated. The numerical error is about ±0.06 eV, mostly from the basis.", "Spin–orbit coupling changes r²SCAN's gap by under 0.02 eV."]}, "run_times": {"this_property": ["G₀W₀@r²SCAN quasiparticle energies with their ground state, 3 runs (40 atoms): from 47 s (2 k-points, 1,707 bands, 105 eV screening cutoff) to 2.9 min (2 k-points, 3,208 bands, 165 eV screening cutoff) on 16 vCPUs (AMD EPYC), summing to 4.6 min.", "G₀W₀@r²SCAN quasiparticle energies with their ground state, 2 runs (40 atoms): 84 s (12 k-points, 1,598 bands, 100 eV screening cutoff) and 4.0 min (2 k-points, 6,188 bands, 260 eV screening cutoff) on 60 vCPUs (Intel Xeon).", "G₀W₀@r²SCAN quasiparticle energies with their ground state (40 atoms, 2 k-points, 1,598 bands, 100 eV screening cutoff): 1.9 min on 4 vCPUs (AMD EPYC).", "r²SCAN single point with band energies, 2 runs (40 atoms, 18 k-points, bands at 4 k-points): 11 to 16 s each on 16 vCPUs (AMD EPYC).", "r²SCAN+SOC single point with band energies (40 atoms, 18 k-points, with a search for the band edges over many further k-points): 40 s on 16 vCPUs (AMD EPYC).", "Together these used 7.0 vCPU-hours."]}}